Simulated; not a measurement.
{"formula": "ZrMoMn4", "space_group": "F-43m", "property": "altermagnetism and spin splitting", "method": {"name": "r²SCAN", "program": "dft", "known_error": "Its classing of a given order agreed with a second analysis for all 137 antiferromagnets in our tests, so it is as sure as the calculated order and structure."}, "notes": ["The remaining notes are on the crystal's structure and ground state.", "r²SCAN can give a metal moments that are too large, or that the real one lacks, and can choose the wrong order.", "r²SCAN's large moments on Mn made several metals' volumes over 5% too large in our tests."], "caution": "The crystal's structure or ground state is in some doubt; see the notes after the results.", "values": {"is_altermagnet": false, "largest_spin_moment_within_a_sphere_μB": 3.2, "best_other_order_less_best_altermagnet_meV_per_magnetic_atom": -54}, "structure": {"cell": {"a": 7.142}, "sites": [["Zr", "4a", 0, 0, 0], ["Mo", "4c", 0.25, 0.25, 0.25], ["Mn", "16e", 0.6247, 0.6247, 0.6247]], "relaxed_in": "r²SCAN", "starting_structure": "a calculated one from the Alexandria database"}, "ground_state": {"method": "r²SCAN", "program": "dft", "energy_above_hull_meV_per_atom": 90, "magnetic_order": "antiferromagnetic"}, "notes_on_the_results": {"notes": ["In the calculated order, spins are opposed in 2/3 of the Mn–Mn pairs at 2.53 Å. The real crystal's pattern can be another.", "It isn't an altermagnet, since a translation takes one spin's atoms to the other's, which makes the two spins' bands the same at every k-point. Of the orders that were searched, the best altermagnet lies 54 meV per Mn higher. That compares the best order of each sort on the structure and k-points of the search's rougher runs, and so leaves out what each gains by relaxing.", "The remaining notes are on the crystal's structure and ground state.", "In its magnetic order, a distortion strains the crystal by up to 1.1% and shifts atoms by up to 0.05 Å, which is averaged out in the structure that is given."]}}